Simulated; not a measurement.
{"material": "amorphous SiO₂/largely crystalline HfO₂ with an oxide layer of 50% Ge and 50% La, at 3.6×10¹⁴ cations/cm²", "family": "thinner and thicker dipole layers between amorphous silica and largely crystalline hafnia", "design": {"dopant": "La", "codopant": "Ge", "share": 50, "cations": 4}, "added_cations_1e14_per_cm2": {"Ge": 1.81, "La": 1.81}, "method": "Learned potentials made this structure. NEP89 quenched the two films, and PET-MAD relaxed them, and then, with every mass set to 25 u, melted the middle of the stack at 5000 K, held it at 3200 K for 4.5 ps, cooled it to 1400 K in 9 ps and then to 100 K, and relaxed it. r²SCAN at 500 eV (PAW, Γ point, dipole correction) then relaxed it for up to 12 steps, towards 0.12 eV/Å. Atoms tagged 0 stayed where the potentials put them, and those tagged 2 moved as one body. The undoped stacks' and crystalline oxides' values were calculated beforehand in the DFT code, with the same PAW files. A threshold shift is the vacuum step of a blank, which is the same stack with a layer of HfO₂, less this stack's. The blank's layer has as many cations as this one. What HSE06 adds to the blank is taken from a blank with eight. No cell was tested for whether bonds still join the silica to the hafnia.", "check_against_measurements": "At this dose the method failed its check. With La, Al and Y, mean shifts from the blank were 0.165 V off, where predicting no shift gives 0.166, though the three came out in the measured order. From the stack with no layer, which wasn't the check's zero, they were 0.05 V off. The measured values were interpolated or scaled from other doses, and the other elements and quantities are unchecked at this one. No measured shift was compared for Ge. Measured with La alone, in other stacks: −55 mV for each 10¹⁴/cm² (Suarez-Segovia et al., IEEE Electron Device Letters), and −0.35 V from a cap of unknown dose (Sato et al., VLSI Symposium 2008).", "limits": "There is no silicon channel, gate metal or fixed charge, and the layer was put at the interface by hand. The potentials have no explicit long-range electrostatics. PET-MAD's energies favour large dipoles more than r²SCAN's do, so it probably exaggerates differences between layers. The slab's free faces can set its gap. The melt's height is fixed by an assumed volume for each oxide, which the added thickness mostly repeats.", "note": "This is one small glass. Its step scatters from glass to glass by 0.6 to 1.2 V, depending on the layer, so only the mean of many is a prediction. A state's shares are as the DFT code divides it among the atoms, and another division would give other shares.", "zero_of_the_shifts": "The blank only adds HfO₂ to HfO₂, which should shift nothing, yet its vacuum step lies 0.21 ± 0.05 V from that of the stack with no layer, for an unknown cause. So the zero of these shifts is unsure by about that much, and those from the blank were mostly more negative than the measured ones.", "threshold_shift_of_all_cells_V": {"mean": -0.225, "standard_error": 0.069, "cells": 127, "mean_from_the_stack_with_no_layer": -0.007}, "r2SCAN": {"vacuum_step_hafnia_less_silica_eV": -2.737, "slab_gap_eV": 3.772, "highest_filled_state_shares": {"O": 0.96, "Si": 0.03, "Hf": 0.0, "Ge": 0.0, "La": 0.0}, "lowest_empty_state_shares": {"O": 0.4, "Si": 0.0, "Hf": 0.6, "Ge": 0.0, "La": 0.0}, "threshold_shift_V": 1.274, "largest_force_left_eV_per_angstrom": 0.082, "dopants": {"Ge": {"effective_coordination_number": 3.98, "oxygen_bond_angstrom": 1.738, "share_of_its_oxygens_on_Si": 0.62, "share_of_its_oxygens_on_Hf": 0.25}, "La": {"effective_coordination_number": 4.14, "oxygen_bond_angstrom": 2.336, "share_of_its_oxygens_on_Si": 0.3, "share_of_its_oxygens_on_Hf": 0.7}}, "Si_O_Si_bridges": 42, "oxygens_on_one_Si": 12, "O_O_bonds": 0}, "structure_from_the_learned_potentials": {"cell_angstrom": [10.5, 10.5, 28.0], "elements": "O Si O Si O O Si Si O Si O Si O O O O Si O O O O Si Si O O O Si O O O O O Si O O O O Si O O O O Si O O Si Si Si O O O Si O O Si O O O O O O Si Si O O O O O Si Si Si Si O O O O O Hf O Hf O Hf O O O O Hf O O O Hf O O O Hf Hf O O O O O Hf O O O Hf O O O O O Hf Hf Hf Hf Hf Hf O O Hf O O O O Hf Hf O Hf O O Hf O Hf O O O O Hf Hf Hf O O O O O O O Ge O O Ge La La O O", "tags": "11000111100000111010100001100110101010001001010000001100100111111111110012121112111122121221121111122122122212211212212221221212222211112212121111111111111", "positions_angstrom": [[1.725, 8.729, 13.139], [6.653, 1.101, 10.725], [5.775, 4.204, 5.659], [0.482, 7.724, 6.302], [7.397, 4.171, 7.669], [2.878, 3.713, 10.064], [4.389, 10.337, 12.136], [3.193, 0.446, 15.076], [8.674, 0.169, 14.62], [7.151, 4.893, 6.222], [1.87, 5.605, 8.537], [2.647, 4.184, 8.548], [4.549, 8.046, 6.56], [10.038, 4.964, 7.533], [6.868, 2.421, 9.766], [6.386, 7.718, 14.305], [5.858, 7.137, 10.008], [0.224, 9.252, 5.758], [7.388, 7.76, 9.954], [6.677, 8.81, 7.673], [0.345, 9.577, 11.069], [1.114, 0.074, 6.21], [10.056, 5.0, 5.902], [2.691, 8.866, 8.463], [0.391, 0.531, 7.578], [0.83, 4.248, 11.598], [2.014, 3.164, 11.311], [0.072, 7.45, 7.878], [1.223, 1.496, 5.429], [10.053, 5.857, 9.984], [1.562, 1.665, 10.903], [8.544, 4.627, 5.398], [3.192, 8.733, 9.993], [0.797, 4.043, 5.422], [2.888, 3.127, 12.646], [3.434, 2.932, 5.713], [6.826, 10.312, 9.775], [5.918, 7.465, 7.191], [4.088, 4.281, 7.812], [10.306, 6.548, 5.42], [5.323, 9.041, 12.326], [8.363, 1.619, 7.763], [0.286, 5.98, 8.558], [7.685, 0.941, 11.943], [2.669, 10.062, 6.264], [8.401, 4.419, 13.777], [9.507, 0.617, 8.386], [7.537, 9.067, 9.018], [5.611, 6.534, 8.483], [2.092, 7.518, 6.25], [8.942, 9.605, 8.49], [4.738, 3.371, 6.616], [8.329, 2.834, 13.833], [9.784, 1.135, 9.896], [7.131, 2.637, 8.153], [1.788, 3.089, 7.675], [8.986, 5.001, 12.361], [5.706, 2.26, 7.386], [6.842, 6.506, 6.254], [9.289, 4.981, 15.057], [3.22, 10.003, 11.022], [0.262, 0.718, 11.123], [1.088, 8.293, 11.764], [5.734, 6.429, 11.466], [0.289, 6.885, 12.234], [2.135, 7.697, 10.664], [4.71, 8.264, 9.93], [10.474, 8.477, 17.489], [3.001, 3.2, 14.247], [10.288, 5.477, 11.538], [1.808, 2.898, 6.038], [3.081, 8.616, 6.898], [2.068, 8.04, 18.829], [2.058, 9.085, 22.598], [7.459, 5.632, 16.858], [5.559, 9.082, 22.594], [5.519, 0.149, 18.882], [0.428, 6.83, 18.539], [7.698, 2.987, 16.716], [3.809, 2.685, 22.16], [0.436, 3.186, 17.216], [0.082, 1.6, 18.478], [9.034, 2.921, 18.792], [4.205, 0.553, 16.478], [3.812, 4.155, 20.769], [7.311, 4.153, 20.778], [9.027, 9.68, 16.264], [2.067, 6.642, 22.543], [2.065, 0.519, 18.786], [0.308, 4.158, 20.782], [7.308, 2.68, 22.165], [3.605, 5.832, 16.79], [5.659, 2.673, 18.409], [9.058, 6.641, 22.55], [3.81, 6.952, 18.442], [1.751, 9.512, 17.408], [2.111, 4.434, 14.883], [7.273, 0.212, 16.927], [2.207, 9.713, 15.473], [2.062, 3.833, 22.59], [7.313, 1.428, 20.579], [4.016, 1.569, 18.416], [3.817, 6.683, 20.584], [0.301, 1.432, 20.584], [10.294, 1.196, 12.592], [5.561, 5.272, 21.066], [0.306, 9.403, 20.784], [7.312, 6.681, 20.588], [9.368, 8.062, 15.099], [3.807, 9.403, 20.778], [9.057, 3.832, 22.598], [7.865, 6.811, 15.198], [2.017, 4.492, 16.917], [3.81, 7.934, 22.171], [9.168, 4.286, 17.123], [0.308, 7.936, 22.178], [9.059, 5.273, 21.074], [3.851, 6.774, 13.622], [5.56, 1.389, 22.53], [7.309, 7.933, 22.174], [3.808, 1.428, 20.578], [9.035, 0.334, 18.949], [7.311, 9.4, 20.78], [5.56, 6.639, 22.544], [5.655, 9.448, 17.269], [0.307, 2.685, 22.168], [5.557, 5.545, 18.868], [5.56, 0.017, 21.061], [0.311, 6.684, 20.592], [9.057, 9.084, 22.602], [2.057, 0.02, 21.067], [5.556, 3.831, 22.591], [7.125, 6.736, 18.515], [4.53, 3.288, 14.678], [7.403, 8.177, 16.927], [5.607, 8.05, 18.738], [2.057, 1.393, 22.535], [9.057, 0.02, 21.068], [7.42, 1.694, 18.34], [2.062, 5.274, 21.068], [2.045, 5.478, 18.912], [9.055, 1.39, 22.541], [0.408, 5.793, 16.856], [9.073, 5.773, 18.851], [3.938, 0.222, 13.661], [2.378, 1.835, 14.947], [5.194, 1.072, 11.444], [5.309, 7.391, 12.947], [0.156, 0.37, 16.888], [3.781, 8.569, 17.133], [8.709, 1.239, 13.294], [5.566, 4.119, 16.378], [1.919, 7.095, 14.547], [3.232, 3.085, 17.539], [7.021, 5.179, 14.13]]}, "structure_after_r2SCAN": {"cell_angstrom": [10.5, 10.5, 28.0], "elements": "O Si O Si O O Si Si O Si O Si O O O O Si O O O O Si Si O O O Si O O O O O Si O O O O Si O O O O Si O O Si Si Si O O O Si O O Si O O O O O O Si Si O O O O O Si Si Si Si O O O O O Hf O Hf O Hf O O O O Hf O O O Hf O O O Hf Hf O O O O O Hf O O O Hf O O O O O Hf Hf Hf Hf Hf Hf O O Hf O O O O Hf Hf O Hf O O Hf O Hf O O O O Hf Hf Hf O O O O O O O Ge O O Ge La La O O", "tags": "11000111100000111010100001100110101010001001010000001100100111111111110012121112111122121221121111122122122212211212212221221212222211112212121111111111111", "positions_angstrom": [[1.698, 8.803, 13.115], [6.657, 1.113, 10.697], [5.775, 4.204, 5.659], [0.482, 7.724, 6.302], [7.397, 4.171, 7.669], [2.887, 3.742, 10.066], [4.41, 10.383, 12.086], [3.26, 0.534, 15.025], [8.726, 0.236, 14.575], [7.151, 4.893, 6.222], [1.87, 5.605, 8.537], [2.647, 4.184, 8.548], [4.549, 8.046, 6.56], [10.038, 4.964, 7.533], [6.894, 2.441, 9.768], [6.47, 7.78, 14.247], [5.864, 7.134, 10.003], [0.224, 9.252, 5.758], [7.388, 7.767, 9.96], [6.677, 8.81, 7.673], [0.322, 9.634, 11.065], [1.114, 0.074, 6.21], [10.056, 5.0, 5.902], [2.691, 8.866, 8.463], [0.391, 0.531, 7.578], [0.832, 4.283, 11.617], [2.022, 3.206, 11.308], [0.072, 7.45, 7.878], [1.223, 1.496, 5.429], [10.048, 5.868, 9.979], [1.581, 1.703, 10.902], [8.544, 4.627, 5.398], [3.192, 8.736, 9.986], [0.797, 4.043, 5.422], [2.923, 3.181, 12.623], [3.434, 2.932, 5.713], [6.814, 10.321, 9.753], [5.918, 7.465, 7.191], [4.088, 4.281, 7.812], [10.306, 6.548, 5.42], [5.366, 9.109, 12.308], [8.363, 1.619, 7.763], [0.286, 5.98, 8.558], [7.671, 0.891, 11.929], [2.669, 10.062, 6.264], [8.407, 4.461, 13.746], [9.507, 0.617, 8.386], [7.537, 9.067, 9.018], [5.611, 6.534, 8.483], [2.092, 7.518, 6.25], [8.942, 9.605, 8.49], [4.738, 3.371, 6.616], [8.268, 2.88, 13.762], [9.787, 1.177, 9.881], [7.131, 2.637, 8.153], [1.788, 3.089, 7.675], [8.971, 5.057, 12.335], [5.706, 2.26, 7.386], [6.842, 6.506, 6.254], [9.357, 5.026, 14.984], [3.232, 10.02, 10.999], [0.267, 0.775, 11.102], [1.06, 8.346, 11.746], [5.76, 6.451, 11.479], [0.275, 6.931, 12.222], [2.109, 7.734, 10.665], [4.698, 8.241, 9.954], [10.577, 8.604, 17.442], [3.058, 3.266, 14.214], [10.291, 5.513, 11.528], [1.808, 2.898, 6.038], [3.081, 8.616, 6.898], [2.176, 8.163, 18.76], [2.181, 9.25, 22.529], [7.59, 5.754, 16.809], [5.681, 9.248, 22.525], [5.643, 0.285, 18.818], [0.536, 6.955, 18.462], [7.823, 3.095, 16.643], [3.932, 2.85, 22.091], [0.554, 3.324, 17.178], [0.2, 1.727, 18.404], [9.143, 3.047, 18.725], [4.286, 0.666, 16.415], [3.934, 4.32, 20.7], [7.433, 4.319, 20.709], [9.14, 9.768, 16.202], [2.19, 6.807, 22.474], [2.173, 0.652, 18.74], [0.431, 4.323, 20.712], [7.43, 2.846, 22.096], [3.722, 5.96, 16.735], [5.77, 2.794, 18.305], [9.18, 6.806, 22.48], [3.934, 7.092, 18.372], [1.861, 9.643, 17.366], [2.198, 4.517, 14.853], [7.397, 0.322, 16.884], [2.292, 9.793, 15.435], [2.185, 3.998, 22.521], [7.435, 1.594, 20.51], [4.131, 1.69, 18.342], [3.939, 6.848, 20.515], [0.424, 1.597, 20.514], [10.292, 1.297, 12.556], [5.684, 5.437, 20.997], [0.429, 9.568, 20.715], [7.434, 6.846, 20.518], [9.498, 8.132, 15.054], [3.93, 9.568, 20.708], [9.179, 3.997, 22.529], [7.97, 6.911, 15.126], [2.137, 4.62, 16.875], [3.932, 8.099, 22.102], [9.276, 4.396, 17.059], [0.431, 8.102, 22.109], [9.181, 5.438, 21.005], [3.892, 6.885, 13.617], [5.682, 1.554, 22.461], [7.431, 8.098, 22.105], [3.93, 1.593, 20.509], [9.156, 0.464, 18.898], [7.433, 9.566, 20.711], [5.683, 6.804, 22.475], [5.773, 9.577, 17.197], [0.43, 2.85, 22.099], [5.679, 5.696, 18.807], [5.682, 0.182, 20.992], [0.433, 6.849, 20.523], [9.179, 9.249, 22.533], [2.18, 0.185, 20.998], [5.679, 3.996, 22.522], [7.248, 6.869, 18.443], [4.588, 3.335, 14.641], [7.517, 8.293, 16.835], [5.74, 8.193, 18.664], [2.179, 1.558, 22.466], [9.18, 0.186, 20.999], [7.528, 1.824, 18.264], [2.184, 5.439, 20.999], [2.156, 5.613, 18.85], [9.177, 1.555, 22.472], [0.525, 5.926, 16.773], [9.197, 5.901, 18.8], [3.968, 0.298, 13.605], [2.426, 1.912, 14.92], [5.189, 1.125, 11.39], [5.348, 7.46, 12.918], [0.258, 0.497, 16.828], [3.894, 8.71, 17.101], [8.704, 1.294, 13.235], [5.68, 4.246, 16.268], [1.91, 7.162, 14.499], [3.32, 3.204, 17.509], [7.047, 5.227, 14.16]]}, "run_times": ["melt and quench of 2 cells with the learned potential PET-MAD, 64 runs (155 atoms): 2,180 to 5,433 s each on 4 vCPUs (AMD EPYC, Intel Xeon).", "r²SCAN relaxation, 128 runs (155 atoms): 104 to 811 s each on 16 vCPUs (AMD EPYC, Intel Xeon).", "HSE06 single point, 4 runs (155 atoms): 494 to 588 s each on 16 vCPUs (AMD EPYC)."]}